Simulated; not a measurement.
{"formula": "Ag7AsS6", "space_group": "P2_13", "property": "each d shell's own U and V, and the gap and moments with them", "method": {"name": "linear response for U and V, starting from the crystal as relaxed in r²SCAN", "program": "dft", "settings": {"element": "Ag"}, "run_in": "PBEsol+U+V", "as_run": ["Linear response in the DFT code, in PBEsol, gives this crystal no U. Ag has a full d shell, with every orbital at least 95% filled, and a full shell barely responds to a shift of its levels, so that a U from it would mean nothing."], "in_general": "U, the repulsion within a d shell, and V, that with the ligands' p shells, come from their occupations' response to shifted levels, self-consistently in PBEsol, on the ground state's structure and magnetic order. A U belongs to its functional and orbitals, here the 2+ ions'. Gaps missed measured ones by 0.7 eV on average. A 3d oxide's valence top can be falsely O p, as in LiCoO₂. The DFT code calculates the states, their responses and each U and V. Our own scripts take means, gaps and orbitals' shares from its outputs, and the middle of any V that it gives only as a range."}, "values": {"mean_U_by_linear_response_in_eV": null, "mean_V_to_the_ligands_by_linear_response_in_eV": null, "band_gap_by_PBEsol+U+V_in_eV": null, "largest_moment_of_an_atom_by_PBEsol+U+V_in_μB": null, "d_share_of_the_valence-band_top_by_PBEsol+U+V_in_%": null}, "structure": {"cell": {"a": 10.51}, "sites": [["Ag", "4a", 0.349, 0.349, 0.349], ["Ag", "12b", 0.0126, 0.2792, 0.0097], ["Ag", "12b", 0.0742, 0.8998, 0.7353], ["As", "4a", 0.7482, 0.7482, 0.7482], ["S", "4a", 0.217, 0.217, 0.217], ["S", "4a", 0.4819, 0.4819, 0.4819], ["S", "4a", 0.8691, 0.8691, 0.8691], ["S", "12b", 0.1294, 0.1219, 0.8631]], "relaxed_in": "r²SCAN", "starting_structure": "a measured one from the Crystallography Open Database"}, "notes_on_the_results": {"notes": ["Linear response in the DFT code, in PBEsol, gives this crystal no U. Ag has a full d shell, with every orbital at least 95% filled, and a full shell barely responds to a shift of its levels, so that a U from it would mean nothing."]}, "run_times": {"this_calculation": ["PBEsol+U+V ground state (56 atoms, 2×2×2 k-mesh): 63 s on 60 vCPUs (AMD EPYC)."]}}